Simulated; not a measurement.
{"material": "Fd-3m TiW(100) [bcc (100)] on Fm-3m Pd(100)", "family": "joints between two conductors", "design": {"substrate": "Pd", "film": "TiW", "fit": 1}, "method": "One abrupt interface between two stoichiometric slabs in vacuum, at 0 K, with the film strained to the substrate. Indices are on the axes of each space group's standard setting. Each crystal was relaxed beforehand in r²SCAN+rVV10 in VASP. The learned potential PET-MAD ranked its faces and endings, and with D3 chose the arrangement, and but for magnetic metals and some other magnets set the film's thinning and inner displacements and each slab's far face, which DFT holds as they are. r²SCAN+rVV10 in our DFT code (PAW, 480 eV, dipole correction) relaxed up to 6 Å on each side of the interface, and the same atoms of each slab alone, for up to three pairs of endings. The values are those of the pair with the highest work of separation less the cost of its two cuts, which is the potential's less what the bare slabs gain in DFT.", "check_against_measurements": {"summary": "The works were compared with published values for 30 pairs. The 6 pairs of solid elements, whose values rest on estimated surface energies, were 0.27 J/m² off (root mean square), but the 24 of a metal on a carbide, nitride or boride, mostly measured as liquid drops and then raised by 28% (the median by which the solid metals' calculated surface energies exceed their liquids' measured surface tensions), were 1.3 J/m² too high on average, and their differences hardly beat predicting none (1.15 against 1.26 J/m²). The work functions of 41 faces, nearly all of elements, were 0.31 eV off, and 0.11 eV too low on average. Works between other compounds, and the distance, are unchecked. About a fifth of the library was added after this comparison: most of its magnets, ordered alloys and semimetals, every crystal of over 24 atoms, and those with Pr, Nd or a noble gas.", "properties": {"work of separation": {"bar": "missed, with an error in a change of 1.18 J/m², against a bar of 0.45 and 1.44 for predicting no change", "least_change_taken_as_resolved": "1.45 J/m²"}, "contact potential": {"bar": "missed, with an error in a change of 0.41 eV, against a bar of 0.30 and 0.82 for predicting no change", "least_change_taken_as_resolved": "0.45 eV"}}}, "warnings": ["TiW is a small ordered cell, which stands for a crystal whose mixed atoms are usually disordered.", "Nothing tests how far the two crystals would react in time, or whether this interface could be grown. Other faces, endings or oxygen contents can give very different values."], "substrate": {"formula": "Pd", "space_group": "Fm-3m", "lattice_lengths_A": [3.897, 3.897, 3.897], "face": "(100)", "cells_in_the_ending": 1, "outer_planes_before_relaxing": "Pd, Pd at 1.9 Å", "bare_work_function_eV": 5.18}, "film": {"formula": "TiW", "space_group": "Fd-3m", "lattice_lengths_A": [6.341, 6.341, 6.341], "face": "(100)", "cells_in_the_ending": 1, "outer_planes_before_relaxing": "TiW, TiW at 1.6 Å", "on_the_relaxed_bare_face": "each element's outermost atom lies at a depth of 0.0 Å for Ti and 0.2 Å for W", "note": "The lattice lengths are the unstrained crystal's, and the bare levels the strained film's.", "bare_work_function_eV": 4.05}, "fit": "2 cells of TiW(100) on 5 of Pd(100), with [010] along [01-3], in 38.0 Å² and 62 atoms; the film is strained by −2.8% and −2.8% in the plane and +3.5% along its normal", "values": {"work_of_separation_J_per_m2": 5.09, "shortest_distance_across_A": 2.32, "contact_potential_eV": -1.13}, "standard_errors": {}, "definitions": {"work_of_separation_J_per_m2": "The energy to part the interface into two relaxed slabs, with the film still strained.", "shortest_distance_across_A": "The shortest distance between an atom of the substrate and one of the film.", "contact_potential_eV": "The film's work function less the substrate's, on the bare faces that join."}, "search": ["the learned potential PET-MAD, with D3's dispersion, relaxed 32 placings, and has a work of separation of 5.21 J/m² for this one", "TiW ends, before relaxing and in one cell of its face, in TiW, TiW at 1.6 Å", "TiW's indices are on its ordered cell's axes, and its (100) is the (100) face of its parent bcc"], "other_endings": [], "bonding": "shortest distance across 2.32 Å (Ti–Pd, the film's atom first); contacts within 1.17 times their covalent radii and 0.7 Å of both atoms' shortest: Ti–Pd 15.8 per nm² at 2.32–2.73 Å, W–Pd 18.4 per nm² at 2.49–3.21 Å", "structure": {"cell_A": [[2.756, 5.512, 0.0], [-5.512, 2.756, 0.0], [0.0, 0.0, 38.4]], "symbols": "Pd Pd Pd Pd Pd Pd Pd Pd Pd Pd Pd Pd Pd Pd Pd Pd Pd Pd Pd Pd Pd Pd Pd Pd Pd Pd Pd Pd Pd Pd Ti W Ti W Ti W Ti W Ti W Ti W Ti W Ti W Ti W Ti W Ti W Ti W Ti W Ti W Ti W Ti W", "substrate_atoms": 30, "positions_from_the_learned_potential_A": [[-1.38, 4.13, 7.58], [-2.75, 2.76, 9.5], [-1.38, 4.13, 11.44], [-2.75, 2.76, 13.35], [-1.41, 4.1, 15.32], [-2.77, 2.76, 17.72], [-1.38, 6.89, 7.58], [-2.75, 5.51, 9.5], [-1.38, 6.89, 11.44], [-2.75, 5.51, 13.37], [-1.34, 6.92, 15.32], [-2.67, 5.62, 17.28], [-4.13, 4.13, 7.58], [-5.51, 2.76, 9.5], [-4.13, 4.13, 11.44], [0.0, 0.01, 13.38], [-4.09, 4.11, 15.33], [-0.07, 0.07, 17.22], [1.38, 4.13, 7.58], [0.0, 2.76, 9.5], [1.38, 4.13, 11.44], [0.0, 2.75, 13.37], [1.38, 4.13, 15.28], [0.07, 2.69, 17.22], [-1.38, 1.38, 7.58], [0.0, 5.51, 9.5], [-1.38, 1.38, 11.44], [-0.0, 5.51, 13.37], [-1.42, 1.41, 15.32], [-0.05, 5.41, 17.26], [-2.79, 2.78, 30.82], [-1.4, 5.53, 30.55], [-0.71, 3.46, 29.14], [-3.47, 4.84, 29.13], [-1.4, 5.53, 27.52], [-2.78, 2.78, 27.49], [-3.47, 4.85, 25.87], [-0.72, 3.47, 25.87], [-2.78, 2.78, 24.25], [-1.41, 5.53, 24.24], [-0.74, 3.48, 22.59], [-3.48, 4.82, 22.61], [-1.41, 5.53, 21.0], [-2.78, 2.77, 20.92], [-3.71, 4.82, 19.22], [-0.71, 3.63, 19.41], [1.35, 4.15, 30.82], [-0.02, 1.4, 30.55], [-2.09, 7.6, 29.14], [0.66, 6.22, 29.13], [-0.03, 1.4, 27.52], [1.35, 4.15, 27.49], [0.66, 6.22, 25.87], [-2.09, 7.6, 25.87], [1.35, 4.15, 24.24], [-0.03, 1.4, 24.24], [-2.07, 7.58, 22.59], [0.68, 6.24, 22.61], [-0.03, 1.4, 21.03], [1.35, 4.15, 21.0], [0.9, 6.23, 19.22], [-2.1, 7.44, 19.42]], "relaxed_positions_A": [[-1.38, 4.13, 7.58], [-2.75, 2.76, 9.5], [-1.38, 4.13, 11.44], [-2.76, 2.76, 13.34], [-1.42, 4.11, 15.33], [-2.77, 2.76, 17.75], [-1.38, 6.89, 7.58], [-2.75, 5.51, 9.5], [-1.38, 6.89, 11.44], [-2.75, 5.52, 13.38], [-1.34, 6.92, 15.33], [-2.68, 5.63, 17.32], [-4.13, 4.13, 7.58], [-5.51, 2.76, 9.5], [-4.13, 4.13, 11.44], [-0.01, 0.01, 13.39], [-4.08, 4.11, 15.34], [-0.05, 0.07, 17.23], [1.38, 4.13, 7.58], [0.0, 2.76, 9.5], [1.38, 4.13, 11.44], [0.01, 2.75, 13.39], [1.38, 4.13, 15.32], [0.04, 2.7, 17.24], [-1.38, 1.38, 7.58], [0.0, 5.51, 9.5], [-1.38, 1.38, 11.44], [-0.0, 5.5, 13.38], [-1.44, 1.41, 15.34], [-0.07, 5.4, 17.3], [-2.78, 2.77, 30.88], [-1.39, 5.53, 30.62], [-0.71, 3.46, 29.2], [-3.46, 4.83, 29.19], [-1.39, 5.53, 27.58], [-2.77, 2.77, 27.55], [-3.46, 4.84, 25.93], [-0.71, 3.46, 25.93], [-2.77, 2.77, 24.29], [-1.4, 5.53, 24.29], [-0.73, 3.48, 22.61], [-3.46, 4.82, 22.65], [-1.4, 5.52, 20.97], [-2.77, 2.77, 20.96], [-3.73, 4.79, 19.2], [-0.68, 3.57, 19.46], [1.35, 4.15, 30.88], [-0.01, 1.39, 30.62], [-2.08, 7.59, 29.2], [0.67, 6.21, 29.19], [-0.02, 1.39, 27.58], [1.36, 4.15, 27.55], [0.67, 6.22, 25.93], [-2.08, 7.59, 25.93], [1.36, 4.15, 24.29], [-0.02, 1.39, 24.28], [-2.07, 7.57, 22.61], [0.67, 6.23, 22.65], [-0.02, 1.39, 21.07], [1.36, 4.15, 21.05], [0.94, 6.26, 19.2], [-2.1, 7.48, 19.47]], "largest_force_eV_per_A": 0.014}, "run_times": ["structure search with the learned potential PET-MAD and D3 (62 atoms): 90 s on 16 vCPUs (AMD EPYC).", "r²SCAN+rVV10 relaxation of a slab in our DFT code, 3 runs (30 to 62 atoms): 29 to 301 s each on 16 vCPUs (AMD EPYC, Intel Xeon).", "r²SCAN+rVV10 single point of a slab in our DFT code, 3 runs (30 to 62 atoms): 76 to 214 s each on 16 vCPUs (AMD EPYC, Intel Xeon)."]}